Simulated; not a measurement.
{"formula": "Cs2Te2", "space_group": "Pbam", "property": "point defect", "of": {"defect": "I on Te's site"}, "method": {"name": "r²SCAN+rVV10 supercell at one k-point, searched from several starting structures in PBEsol, corrected for its size, and set against HSE06's band edges", "program": "VASP 6.6.1, with our DFT code for the band edges and the permittivity, and pydefect 0.10.1 for the correction", "known_error": "Twenty donors' levels were 0.15 eV from measured ones on average, but the seven deeper than 0.1 eV were 0.4 off and the worst 1.4; formation energies were 0.5 eV off for Schottky and Frenkel pairs, nearly all in halides, and a like calculation of neutral oxygen vacancies was 0.8 eV off."}, "notes": ["Charges from +1 to −1 were calculated, in a supercell of 48 atoms whose images lie 12.1 Å apart. There, at one mean-value k-point, away from Γ, VASP relaxed eleven defect structures with PBEsol, and then, with r²SCAN+rVV10, the best at each charge that the defect held. A relaxation stops, often at its first step in the second functional, once it is predicted to gain under 4 meV more in the first or 8 meV in the second, and that gain is counted. One that runs out of steps may have up to 50 meV left. The size correction (after Kumagai and Oba) uses a static permittivity of 6.8 to 9.4 by axis.", "I₂ is taken as no richer than at 1000 K and 1 bar, and all else is at 0 K.", "Only the nearest neighbours are listed, so longer bonds may be left out.", "The remaining notes are on the crystal's structure and ground state.", "The gap in r²SCAN+rVV10 is typically 20 to 30% too narrow, by our tests."], "caution": "Some of these results are doubtful; see the notes after them.", "values": {"host_band_gap_eV": 1.83, "stable_charges": [1, 0, -1], "transition_levels": [{"charges": "+1/0", "above_valence_band_eV": 0.58, "below_conduction_band_eV": 1.25}, {"charges": "0/-1", "above_valence_band_eV": 0.9, "below_conduction_band_eV": 0.93}], "formation_energy_with_fermi_level_at_valence_band_top_eV": {"+1": 0.37, "0": 0.95, "-1": 1.85}, "formation_energy_with_fermi_level_in_mid_gap_eV": 0.94, "growth_for_these_energies": {"favours_the_defect": "most", "chemical_potentials_from_elements_at_0_K_eV": {"I": -1.6, "Te": -0.21}, "in_equilibrium_with": ["solid CsI from the Materials Project"]}, "unpaired_electrons": {"+1": 0, "0": 1, "-1": 0}, "capture_of_a_carrier": {"charge_before": 0, "captures": "electron", "zero_phonon_line_eV": 0.93, "relaxation_energy_eV": 0.66, "mean_phonon_energy_meV": 8, "huang_rhys_factor": 86.2, "classical_barrier_to_nonradiative_capture_eV": 0.03, "emission_peak_if_radiative_eV": null, "emission_width_at_300_K_eV": null}}, "structure": {"cell": {"a": 6.075, "b": 11.538, "c": 4.993}, "sites": [["Cs", "4g", 0.1645, 0.1379, 0], ["Te", "4h", 0.1374, 0.4024, 0.5]], "relaxed_in": "r²SCAN+rVV10", "starting_structure": "a calculated one from the Materials Project"}, "ground_state": {"method": "r²SCAN+rVV10", "program": "our DFT code", "energy_above_hull_meV_per_atom": 0, "magnetic_order": "none"}, "notes_on_the_results": {"notes": ["Aligned by the mean electrostatic potential, HSE06's valence-band top lies 0.29 eV below r²SCAN+rVV10's, and its conduction-band bottom 0.25 eV above r²SCAN+rVV10's, whose gap is 1.29 eV with the supercell's settings. These values leave out spin–orbit coupling, which narrows the ground state's gap by 0.06 eV. Unless it is said below, a deep level stays put while those edges move, so its depth changes by that edge's shift.", "At a charge of +1, it has 8 Cs at 3.84 to 4.00 Å and 2 Te at 4.07 to 4.59 Å, where Te had 2 Te at 2.80 to 4.65 Å and 8 Cs at 3.83 to 4.09 Å, and one Te atom has moved 1.1 Å away from the defect's site. At a charge of 0, with one unpaired electron and 89% of the atoms' spin on two Te, it has 8 Cs at 3.79 to 3.91 Å and 3 Te at 3.97 to 4.56 Å, where Te had 3 Te at 2.80 to 4.65 Å and 8 Cs at 3.83 to 4.09 Å, and lies 0.4 Å off the site, and one Te atom has moved 0.8 Å away from the defect's site. At a charge of −1, it has 8 Cs at 3.68 to 3.91 Å and 2 Te at 3.96 to 4.12 Å, where Te had 1 Te at 2.80 Å and 4 Cs at 3.83 to 3.88 Å, and lies 0.6 Å off the site.", "At a charge of 0 the defect can capture an electron from the conduction-band bottom, which frees 0.93 eV. The atoms then move, by 10.4 amu^½ Å in mass-weighted distance, and give 0.66 eV to phonons, so the emission peaks at 0.27 eV. Of that relaxation, 0.07 eV is the correction for the cell's size, mostly for the ions' polarisation beyond it. The motion and its forces are only those within the cell. By the forces that set off that motion, the phonons' mean energy is 8 meV, and so the Huang–Rhys factor is 86. That makes the band 0.17 eV wide at half its height in the cold, and 0.44 eV at 300 K. The two states' parabolas cross 0.03 eV up, which is the classical barrier to capture without light. Any error in HSE06's gap passes into these energies. Stiff modes rule the phonons' mean energy, so the Huang–Rhys factor is a lower bound. By these energies so much of what the capture frees goes to phonons that it would hardly give light, so its peak and width are only for information. The electron is taken from its band's edge, though by this method it first traps itself in this crystal, by 0.54 eV, which would lower the zero-phonon line by as much. In our tests in GaN, this method's emission peaks were 0.15 to 0.9 eV too low.", "The remaining notes are on the crystal's structure and ground state.", "Only estimates put some other structures of this formula higher, so one may still be lower. They rest on stored DFT results in our DFT code's r²SCAN and VASP's r²SCAN, shifted by a fit to the scale of our DFT code's r²SCAN+rVV10. Only the shift depends on structures that a learned potential relaxed."]}, "run_times": {"this_property": ["Our DFT code, r²SCAN single point, 2 runs (8 atoms): 5 s (24 k-points) and 7 s (120 k-points) on 4 vCPUs (AMD EPYC 9R45).", "Our DFT code, r²SCAN single point with band energies, 4 runs (8 atoms): from 5 s (24 k-points, bands at 17 k-points) to 22 s (24 k-points, bands at 71 k-points) on 4 vCPUs, summing to 65 s.", "Our DFT code, HSE06 single point with band energies (8 atoms, 64 k-points, bands at 3 k-points): 1.8 min on 32 vCPUs (AMD EPYC).", "Our DFT code, r²SCAN DFPT Γ-point phonons, permittivity and Born charges with their ground state (8 atoms, 64 k-points, further k-points of its own for the field's response): 3.8 min on 4 vCPUs (Intel Xeon 6975P-C).", "pydefect, finite-size charge corrections, 12 runs: 1 to 3 s each on 4 vCPUs (AMD EPYC), summing to 24 s.", "Its runs, timed or not, include those on the perfect crystal, and any on an element, but not those behind its hull of competing phases."]}}